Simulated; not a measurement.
{"material": "P6₃/mmc NiSb(10-11) on P4/mmm TiAl(110)", "family": "joints between two conductors", "design": {"substrate": "TiAl", "film": "NiSb", "fit": 1}, "method": "One abrupt interface between two stoichiometric slabs in vacuum, at 0 K, with the film strained to the substrate. Each crystal was relaxed beforehand in r²SCAN+rVV10 in VASP. The learned potential PET-MAD ranked its faces and endings, and with D3 chose the arrangement, and but for a ferromagnet set the film's thinning and inner displacements and each slab's far face, which DFT holds as they are. r²SCAN+rVV10 in our DFT code (PAW, 480 eV, dipole correction) relaxed up to 6 Å on each side of the interface, and the same atoms of each slab alone, for up to three pairs of endings. The values are those of the pair with the highest work of separation less what its two cuts cost in the potential.", "check_against_measurements": {"summary": "The works were compared with published values for 30 pairs. The 6 pairs of solid elements, whose values rest on estimated surface energies, were 0.27 J/m² off (root mean square), but the 24 of a metal on a carbide, nitride or boride, mostly measured as liquid drops and then raised by 28% (the median by which the solid metals' calculated surface energies exceed their liquids' measured surface tensions), were 1.3 J/m² too high on average, and their differences hardly beat predicting none (1.15 against 1.26 J/m²). The work functions of 41 faces, nearly all of elements, were 0.31 eV off, and 0.11 eV too low on average. Works between other compounds, and the distance, are unchecked. About a fifth of the library was added after this comparison: most of its magnets, ordered alloys and semimetals, every crystal of over 24 atoms, and those with Pr, Nd or a noble gas.", "properties": {"work of separation": {"bar": "missed, with an error in a change of 1.18 J/m², against a bar of 0.45 and 1.44 for predicting no change", "least_change_taken_as_resolved": "1.45 J/m²"}, "contact potential": {"bar": "missed, with an error in a change of 0.41 eV, against a bar of 0.30 and 0.82 for predicting no change", "least_change_taken_as_resolved": "0.45 eV"}}}, "known_limit": "Where a line on other endings gives only their values, their warnings weren't printed. Such an ending may have a field, charge in its bands, next to no gap or rearranged atoms, as about half of those in a test of junctions did.", "warnings": ["Nothing tests whether the two crystals would react, or whether this interface could be grown. Other faces, endings or oxygen contents can give very different values."], "substrate": {"formula": "TiAl", "space_group": "P4/mmm", "lattice_lengths_A": [2.806, 2.806, 4.061], "face": "(110)", "cells_in_the_ending": 1, "outer_planes_before_relaxing": "TiAl, TiAl at 2.0 Å", "bare_work_function_eV": 4.2}, "film": {"formula": "NiSb", "space_group": "P6_3/mmc", "lattice_lengths_A": [3.915, 3.915, 5.102], "face": "(10-11)", "cells_in_the_ending": 1, "outer_planes_before_relaxing": "Ni, NiSb at 1.3 Å, Sb at 1.6 Å, Ni at 2.8 Å", "bare_work_function_eV": 4.46}, "fit": "2 cells of NiSb(10-11) on 3 of TiAl(110), with [1-210] along [1-10], in 48.4 Å² and 76 atoms; the film is strained by +1.4% and −0.5% in the plane and −0.2% along its normal", "values": {"work_of_separation_J_per_m2": 3.2, "shortest_distance_across_A": 2.43, "contact_potential_eV": 0.26}, "standard_errors": {}, "definitions": {"work_of_separation_J_per_m2": "The energy to part the interface into two relaxed slabs, with the film still strained.", "shortest_distance_across_A": "The shortest distance between an atom of the substrate and one of the film.", "contact_potential_eV": "The film's work function less the substrate's, on the bare faces that join."}, "search": ["the learned potential PET-MAD, with D3's dispersion, relaxed 32 placings of 2 pairs of endings, and has a work of separation of 3.45 J/m² for this one", "TiAl ends, before relaxing and in one cell of its face, in TiAl, TiAl at 2.0 Å", "NiSb ends, before relaxing and in one cell of its face, in Ni, NiSb at 1.3 Å, Sb at 1.6 Å, Ni at 2.8 Å"], "other_endings": ["in the same DFT with NiSb ending in NiSb, Sb at 0.5 Å, Ni at 1.6 Å, NiSb at 2.9 Å, which ranks 0.52 J/m² behind: contact potential +0.50 eV and work of separation 2.67 J/m²"], "bonding": "shortest distance across 2.43 Å (Ni–Ti, the film's atom first); contacts within 1.17 times their covalent radii and 0.7 Å of both atoms' shortest: Ni–Ti 10.3 per nm² at 2.43–2.62 Å, Ni–Al 10.3 per nm² at 2.45–2.67 Å, Sb–Al 4.1 per nm² at 2.70–3.03 Å, Sb–Ti 4.1 per nm² at 2.74–3.02 Å", "structure": {"cell_A": [[3.969, 0.0, 0.0], [0.0, 12.184, 0.0], [0.0, 0.0, 38.4]], "symbols": "Ti Al Ti Al Ti Al Ti Al Ti Al Ti Al Ti Al Ti Al Ti Al Ti Al Ti Al Ti Al Ti Al Ti Al Ti Al Ti Al Ti Al Ti Al Sb Ni Sb Ni Sb Ni Sb Ni Sb Ni Sb Ni Sb Ni Sb Ni Sb Ni Sb Ni Sb Ni Sb Ni Sb Ni Sb Ni Sb Ni Sb Ni Sb Ni Sb Ni Sb Ni Sb Ni", "substrate_atoms": 36, "positions_from_the_learned_potential_A": [[1.98, 12.18, 7.16], [3.97, 2.03, 7.16], [0.0, 12.18, 9.13], [1.98, 2.03, 9.09], [1.98, 12.18, 11.1], [3.97, 2.03, 11.09], [0.0, 12.18, 13.05], [1.98, 2.04, 13.07], [1.98, 12.16, 15.01], [3.97, 2.05, 15.03], [3.97, 12.17, 16.95], [1.98, 2.02, 16.82], [1.98, 4.06, 7.16], [3.97, 6.09, 7.16], [0.0, 4.06, 9.13], [1.98, 6.09, 9.09], [1.98, 4.06, 11.1], [3.97, 6.09, 11.09], [0.0, 4.06, 13.05], [1.98, 6.08, 13.06], [1.99, 4.09, 15.04], [0.0, 6.07, 15.04], [0.0, 4.07, 17.22], [1.98, 6.14, 16.97], [1.98, 8.12, 7.16], [3.97, 10.15, 7.16], [0.0, 8.12, 9.13], [1.98, 10.15, 9.09], [1.98, 8.12, 11.1], [3.97, 10.15, 11.09], [0.0, 8.13, 13.04], [1.98, 10.16, 13.04], [1.99, 8.13, 14.98], [3.97, 10.16, 15.04], [0.0, 8.14, 16.92], [1.99, 10.12, 17.06], [1.98, 0.91, 31.24], [1.98, 5.39, 30.8], [3.97, 3.83, 30.82], [0.0, 1.5, 29.59], [1.99, 5.26, 28.36], [0.0, 3.61, 28.19], [1.99, 1.91, 28.0], [0.0, 5.71, 26.76], [0.0, 3.4, 25.6], [1.99, 1.73, 25.37], [1.99, 6.15, 25.15], [1.99, 3.84, 23.97], [1.99, 1.53, 22.79], [1.99, 5.96, 22.59], [0.0, 4.27, 22.38], [0.0, 1.99, 21.19], [1.99, 5.74, 19.99], [0.0, 4.08, 19.81], [1.99, 2.48, 19.48], [0.0, 6.18, 18.46], [0.0, 7.0, 31.24], [0.0, 11.49, 30.8], [1.98, 9.92, 30.82], [1.98, 7.59, 29.59], [0.0, 11.35, 28.36], [1.99, 9.7, 28.19], [0.0, 8.01, 28.0], [1.99, 11.81, 26.76], [1.99, 9.5, 25.6], [0.0, 7.82, 25.37], [0.0, 0.06, 25.15], [0.0, 9.94, 23.97], [0.0, 7.62, 22.81], [0.0, 12.04, 22.53], [1.99, 10.39, 22.33], [1.99, 8.09, 21.22], [0.0, 11.85, 19.93], [1.99, 10.14, 19.65], [0.0, 8.52, 19.62], [1.98, 0.09, 18.34]], "relaxed_positions_A": [[1.98, 12.18, 7.16], [3.97, 2.03, 7.16], [0.0, 12.18, 9.13], [1.98, 2.03, 9.09], [1.98, 12.18, 11.1], [3.97, 2.03, 11.09], [-0.0, 12.18, 13.07], [1.98, 2.04, 13.08], [1.98, 12.16, 15.02], [3.97, 2.05, 15.08], [3.97, 12.15, 16.97], [1.98, 2.01, 16.88], [1.98, 4.06, 7.16], [3.97, 6.09, 7.16], [0.0, 4.06, 9.13], [1.98, 6.09, 9.09], [1.98, 4.06, 11.1], [3.97, 6.09, 11.09], [-0.0, 4.06, 13.06], [1.98, 6.08, 13.07], [1.98, 4.09, 15.06], [-0.0, 6.06, 15.08], [-0.0, 4.07, 17.26], [1.98, 6.14, 17.02], [1.98, 8.12, 7.16], [3.97, 10.15, 7.16], [0.0, 8.12, 9.13], [1.98, 10.15, 9.09], [1.98, 8.12, 11.1], [3.97, 10.15, 11.09], [-0.0, 8.12, 13.06], [1.98, 10.16, 13.06], [1.98, 8.11, 14.99], [3.97, 10.15, 15.07], [0.0, 8.12, 16.92], [1.98, 10.11, 17.12], [1.98, 0.91, 31.32], [1.98, 5.39, 30.87], [3.97, 3.83, 30.89], [-0.0, 1.5, 29.67], [1.98, 5.26, 28.44], [-0.0, 3.61, 28.27], [1.98, 1.91, 28.08], [0.0, 5.71, 26.83], [0.0, 3.4, 25.68], [1.99, 1.73, 25.45], [1.98, 6.15, 25.23], [1.99, 3.85, 24.04], [1.99, 1.55, 22.85], [1.99, 5.99, 22.66], [0.0, 4.29, 22.45], [0.0, 2.0, 21.22], [1.98, 5.76, 20.02], [0.0, 4.1, 19.87], [1.99, 2.52, 19.52], [0.0, 6.21, 18.5], [-0.0, 7.01, 31.32], [-0.0, 11.49, 30.87], [1.98, 9.93, 30.89], [1.98, 7.59, 29.67], [0.0, 11.35, 28.44], [1.98, 9.7, 28.27], [-0.0, 8.01, 28.08], [1.99, 11.81, 26.83], [1.98, 9.5, 25.68], [0.0, 7.82, 25.45], [0.0, 0.06, 25.23], [0.0, 9.94, 24.04], [0.0, 7.64, 22.85], [0.0, 12.06, 22.6], [1.99, 10.4, 22.41], [1.99, 8.09, 21.23], [0.0, 11.9, 19.99], [1.99, 10.2, 19.79], [0.0, 8.59, 19.62], [1.98, 0.08, 18.38]], "largest_force_eV_per_A": 0.017}, "run_times": ["structure search with the learned potential PET-MAD and D3 (76 atoms): 189 s on 16 vCPUs (AMD EPYC).", "r²SCAN+rVV10 relaxation of a slab in our DFT code, 5 runs (36 to 76 atoms): 21 to 253 s each on 16 vCPUs (AMD EPYC, Intel Xeon).", "r²SCAN+rVV10 single point of a slab in our DFT code, 5 runs (36 to 76 atoms): 33 to 141 s each on 16 vCPUs (AMD EPYC)."]}